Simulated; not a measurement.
{"formula": "InB4O7", "space_group": "Pmn2_1", "property": "effective masses", "method": {"name": "r²SCAN without spin–orbit coupling or phonons, as the bare bands' conductivity masses, averaged over each edge's carriers at 300 K", "program": "The DFT code and BoltzTraP2 26.3.1"}, "notes": ["A carrier's mass is the harmonic mean over directions.", "The distance to the next band is the least at one k-point, among the states within 0.1 eV of the edge.", "Spin–orbit coupling on its heavy atoms can change the masses markedly.", "The moments are held in their order, which a real crystal may have lost at 300 K. Another order, even of nearly the same energy, can halve or double a heavy mass.", "The remaining notes are on the crystal's structure and ground state.", "r²SCAN can choose the wrong magnetic order, or give one to a crystal that really has none."], "caution": "Some of these results are doubtful; see the notes after them.", "structure": {"cell": {"a": 10.82, "b": 4.431, "c": 4.216}, "sites": [["In", "2a", 0, 0.1582, 0], ["B", "4b", 0.122, 0.6712, 0.4372], ["B", "4b", 0.2487, 0.825, 0.9085], ["O", "2a", 0, 0.767, 0.3272], ["O", "4b", 0.1364, 0.7303, 0.7692], ["O", "4b", 0.1426, 0.357, 0.3552], ["O", "4b", 0.2199, 0.8688, 0.2636]], "relaxed_in": "r²SCAN", "starting_structure": "a calculated one from the Alexandria database"}, "values": {"electron_mass_mₑ": 7.1, "electron_masses_by_direction_mₑ": {"along b": 5.1, "along a": 6.5, "along c": 14}, "electron_density_of_states_mass_mₑ": 8.1, "effective_density_of_conduction_states_at_300_K_per_cm3": 5.8e+20, "distance_to_the_next_conduction_band_of_its_spin_eV": 0.0, "hole_mass_mₑ": 10, "hole_masses_by_direction_mₑ": {"along a": 7.1, "along b": 13, "along c": 15}, "hole_density_of_states_mass_mₑ": 13, "effective_density_of_valence_states_at_300_K_per_cm3": 1.2e+21, "distance_to_the_next_valence_band_of_its_spin_eV": 0.0}, "ground_state": {"method": "r²SCAN", "program": "dft", "energy_above_hull_meV_per_atom": 76, "magnetic_order": "antiferromagnetic"}, "notes_on_the_results": {"notes": ["The magnetic cell is twice as large as the crystal's primitive cell. That folds the bands, so the next band can be the same one, brought from another wavevector.", "The remaining notes are on the crystal's structure and ground state.", "Where a spin is spread over several atoms, as here, the gap in r²SCAN was typically about half of HSE06's in our tests."], "on_the_method": {"known_error": "We have no test on magnets or on bands as narrow as its electrons' and holes', whose masses depend strongly on the functional, and whose real carriers often hop as small polarons."}}, "run_times": {"this_property": ["r²SCAN single point with band energies, 7 runs (48 atoms, 108 k-points, spin-polarised): from 27 s (bands at 1 k-point) to 6.1 min (bands at 320 k-points) on 16 vCPUs (AMD EPYC), summing to 18 min.", "BoltzTraP2, band interpolation and Boltzmann transport (48 atoms, 8 bands, 423 irreducible k-points): 8 s on 4 vCPUs (Intel Xeon).", "Together these used 4.7 vCPU-hours."]}}